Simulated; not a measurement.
{"fragment": "I", "formula": "I", "covered_by": "I*, 6 in the cell, or 5.6 a nm²", "face": "RuAl(100)", "about": "Part of a network of reactions for the thermal atomic layer deposition of RuAl on itself. The slab was cut from the crystal at rev-vdW-DF2's lattice (a = 2.993 Å), and is 8.8 Å thick, with its lowest 57% of atoms held and Al outermost. In rev-vdW-DF2 it had the lowest surface energy of 8 endings of 5 low-index faces that aren't polar, each in its smallest cell, at chemical potentials midway between those of the film's equilibria with its two neighbouring solids. In rev-vdW-DF2's tests of this slab with Cl, CO and an adatom, a finer k-mesh than the energies' moved an energy of adsorption by up to 0.02 eV (0.9%), a wider cell (where the site was the same) by 0.02 eV (0.9%), and more held layers by 0.02 eV (1.2%), where the percentages are of those energies' mean size.", "method": "Plane-wave PAW DFT in our DFT code. rev-vdW-DF2 made the structures and vibrations, from starts that learned potentials proposed, and r²SCAN+rVV10, optB88-vdW and RPBE are single points on those structures. optB88-vdW is close kin to rev-vdW-DF2, so their agreement shows little. RPBE has no dispersion, so it binds large fragments too weakly, to the slab and to each other. A star marks what is adsorbed. Energies are electronic, with no zero-point energy unless they say so. PET-MAD ran with D3 dispersion. The slab is Al48Ru36, with its lowest 48 atoms held, in a cell of 1.07 nm² by 25 Å, with a dipole correction. Its k-mesh is 2×2 shifted for structures and 3×3 for energies, which are extrapolated from a Gaussian smearing of 0.2 eV. Each energy had a search for lower electronic states. rev-vdW-DF2's also tested for a magnet, and the other methods have spin only where it found one. In a bond or a structure the slab's atoms are marked (s) and the layer's (l), and z is from the slab's highest atom under the layer alone. Atoms count as bonded within 1.22 times the sum of their covalent radii plus 0.1 Å, and hollows of different stacking aren't told apart. Wavenumbers are with the slab held still, so by the reduced mass the stretch of a bond to one of its atoms is too low, by up to about half where that atom is much the lighter. The layer is held still too, so the stretch of a heavy atom's bond to one of its light atoms can be several times too low. The layer's copies are spectators, and whatever the equation names is added to them. Every structure has that same count, which stay whole on the slab but are arranged anew, and its energy is taken against the layer alone, as its own search arranged it, which needn't be the lowest way. What is added can squeeze the spectators into the rest of a small cell, which can cost more than on a wide face at this coverage. Only a metal atom that is added, bare or in a complex, may bond to spectators, and not if one of its ligands is their like. Any other bond to one counts as another species, and so as another step. Whether such a layer would form, or last at a process's temperature, isn't tested here.", "the_layer_alone_in_rev-vdW-DF2": {"copies_by_their_bonds": {"I to 2 Al": 6}}, "known_errors": ["Against 9 binding energies of H, O and small molecules on Ru, Rh and Ir, derived from measurements, the mean absolute error was 0.33 eV (29% of the mean size) in rev-vdW-DF2, 0.49 (43%) in r²SCAN+rVV10, 0.33 (29%) in optB88-vdW and 0.29 (25%) in RPBE. In rev-vdW-DF2, all of them were too strong. RPBE's error is mostly that of NH₃ and two alkanes, which it binds too weakly or not at all. In rev-vdW-DF2, 7 differences between them of over 0.2 eV (0.61 on average) were 25% off, and 100% had the right sign. So rev-vdW-DF2 missed our pass mark (0.2 eV and 25%, with differences under 50% off and 85% right in sign). Trends between faces are barely tested. No measured case had a halogen, a precursor or a large ligand, or was on Mo or a compound.", "That check is of clean faces. Among spectators only two values were checked, water's binding among O on Ru and CO's barrier to burning among O on Rh (with 0.44 of a layer, against the measured 0.5), and the mean absolute error was 0.18 eV (20% of the mean size) in rev-vdW-DF2, 0.33 (37%) in r²SCAN+rVV10, 0.18 (21%) in optB88-vdW and 0.27 (30%) in RPBE. These are too few for a pass.", "A lower arrangement may exist. A fragment that is no step's reactant has seldom had such a start.", "Of 161 random states and tops on covered faces, a search twice as long from another seed found one lower by over 0.1 eV for 29 (18%), by 1.12 eV at most, and only a higher one for 25. It found one for 1 of the 2 that had none.", "In 14 random cases with no spin in the narrower cells, VASP's r²SCAN+rVV10 gave the saddles' heights over their two ends within 0.008 eV of this program's on average (1.0% of their mean size), and 0.04 eV at worst."], "search": "The learned potential PET-MAD relaxed 68 starts, and then 32 changes to the lowest. Some were set aside, as it bonded to a spectator (7 starts). Another learned potential relaxed the lowest again. DFT relaxed 5 of the proposed structures.", "reaction": "I(g) → I*", "its_energy_eV": {"covered": {"rev-vdW-DF2": -2.43, "r²SCAN+rVV10": -2.39, "optB88-vdW": -2.46, "RPBE": -1.66, "range": "0.80 eV, 36% of their mean size (0.07 eV without RPBE)", "signs": "agree"}, "clean": {"rev-vdW-DF2": -3.11, "r²SCAN+rVV10": -3.1, "optB88-vdW": -3.16, "RPBE": -2.76}}, "rise_from_the_clean_face_eV": {"rev-vdW-DF2": 0.69, "r²SCAN+rVV10": 0.71, "optB88-vdW": 0.69, "RPBE": 1.1, "range": "0.41 eV, 51% of their mean size (0.02 eV without RPBE)", "signs": "agree"}, "in_rev-vdW-DF2": {"bonded": "I to 1 Al", "bonded_on_the_clean_face": "I to 1 Al", "bonds_to_the_slab_Å": {"I1–Al(s)": [2.62]}, "bader_charge_e": -0.67, "work_function_eV": {"the_layer_alone": 4.94, "with_it": 5.17}, "to_the_nearest_spectators_Å": ["I1–I(l) 3.87", "I1–I(l) 3.98", "I1–I(l) 4.16"], "structure_Å": "I1 0.00 0.00 2.53; Al(s) 0.80 -0.02 0.04; I(l) 2.51 -2.93 2.35; I(l) -3.00 2.61 2.36; I(l) 3.88 1.49 2.36"}, "run_times": ["a search for a fragment's layers with the learned potential PET-MAD (96 atoms): 1,724 s on 16 vCPUs (AMD EPYC).", "anneals by molecular dynamics, and relaxations with a learned potential, and not DFT, 2 runs (90 to 91 atoms): 29 to 68 s each on one shared H100.", "relaxations with a learned potential, and not DFT, 3 runs (90 to 91 atoms): 1 to 2 s each on one shared H100.", "rev-vdW-DF2 relaxation of a slab in our DFT code, 13 runs (90 to 91 atoms): 31 to 213 s each on 16 vCPUs (AMD EPYC, Intel Xeon).", "rev-vdW-DF2 single point on a slab in our DFT code, with a search for lower electronic states, 5 runs (90 to 91 atoms): 25 to 449 s each on 16 vCPUs (AMD EPYC, Intel Xeon).", "a search for a fragment's poses with the learned potential PET-MAD (85 atoms): 62 s on 16 vCPUs (AMD EPYC).", "a search for a fragment's poses among spectators with the learned potential PET-MAD (91 atoms): 254 s on 16 vCPUs (Intel Xeon).", "r²SCAN+rVV10 single point on a slab in our DFT code, with a search for lower electronic states, 2 runs (90 to 91 atoms): 180 to 413 s each on 16 vCPUs (AMD EPYC, Intel Xeon).", "optB88-vdW single point on a slab in our DFT code, with a search for lower electronic states, 2 runs (90 to 91 atoms): 47 to 48 s each on 16 vCPUs (AMD EPYC).", "RPBE single point on a slab in our DFT code, with a search for lower electronic states, 2 runs (90 to 91 atoms): 33 to 51 s each on 16 vCPUs (AMD EPYC).", "rev-vdW-DF2 force constants of an adsorbate by finite differences in our DFT code (91 atoms): 250 s on 16 vCPUs (Intel Xeon)."]}